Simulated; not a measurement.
{"formula": "BAs", "space_group": "F-43m", "property": "relaxed structure and ground state", "method": {"name": "r²SCAN", "program": "dft", "in_general": "The crystal is relaxed with density functional theory in a plane-wave PAW code, using r²SCAN, a meta-GGA functional, with spin. DFT starts from a learned potential's guess (PET-MAD or PET-OMat) where that lies near the starting structure, and from the starting structure too where the guess goes far. A few collinear magnetic orders are tried wherever a moment survives, and the relaxation keeps the starting symmetry unless such an order lowers it. All this is at 0 K, for perfectly ordered crystals, without zero-point energy, spin–orbit coupling, a Hubbard U or long-range dispersion forces."}, "values": {"volume_Å3_per_atom": 13.69, "density_g_per_cm3": 5.2, "formation_energy_eV_per_atom": -0.104, "cohesive_energy_eV_per_atom": 4.63, "band_gap_eV": 1.38, "least_direct_gap_eV": 3.44, "magnetic_order": "none"}, "structure": {"cell": {"a": 4.784}, "sites": [["B", "4a", 0, 0, 0], ["As", "4c", 0.25, 0.25, 0.25]], "relaxed_in": "r²SCAN", "starting_structure": "a measured one from the Crystallography Open Database", "before_relaxation": {"space_group": "F-43m", "cell": {"a": 4.777}, "sites": [["B", "4a", 0, 0, 0], ["As", "4c", 0.25, 0.25, 0.25]]}}, "measured": ["Measured at an unlisted temperature: a = 4.777 Å (Wyckoff, Crystal Structures, volume 1, 1963; COD 9008833). The relaxed volume is 0.4% larger."], "notes_on_the_results": {"notes": ["Relaxed BAs: space group F-43m, 2 atoms in the primitive cell, 13.69 Å³ per atom, 5.20 g/cm³", "Neighbours: B has 4 As at 2.07 Å. As has 4 B at 2.07 Å.", "Formation energy: −0.104 eV per atom, from α-rhombohedral B (space group R-3m) and black As (space group Cmce, not its usual form).", "Magnetism: no moments survive from a start with parallel spins.", "Band gap (r²SCAN): 1.38 eV, indirect, from Γ to a point near k = (0.78, 0, 0). The least direct gap is 3.44 eV, at Γ. Here k is in the reciprocal axes of the conventional cell."]}, "run_times": {"this_calculation": ["r²SCAN single point, 2 runs (2 atoms): 1 s (11×11×11 k-mesh) and 2 s (7×7×7 k-mesh, spin-polarised) on 4 vCPUs (Intel Xeon).", "r²SCAN relaxation (2 atoms, 7×7×7 k-mesh, 3 steps): 2 s on 4 vCPUs (Intel Xeon).", "r²SCAN single point with band energies, 2 runs (2 atoms, 7×7×7 k-mesh): 1 s (bands at 8 k-points) and 2 s (bands at 73 k-points) on 4 vCPUs (Intel Xeon).", "Together these used 32 vCPU-seconds."]}}